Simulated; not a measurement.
{"formula": "Sr2Au6SiAs", "space_group": "Pmmn", "property": "plasma frequency and Fermi velocity", "method": {"name": "r²SCAN", "program": "The DFT code and BoltzTraP2 26.3.1", "known_error": "In our tests on 28 metals, its plasma frequencies missed the measured ones by 13% in the median and were mostly too high, most of all in the magnets Fe and FeSn, at 1.7 and 2.6 times the measured."}, "notes": ["BoltzTraP2 interpolated the bands from 576 irreducible k-points. The sums over the Fermi surface are at 300 K, without spin–orbit coupling. The plasma frequency is Drude's, unscreened. All electrons are taken to have one mean free path λ, which isn't calculated. Correlations that make electrons heavier are left out."], "values": {"plasma_frequency_eV": 3.52, "rms_fermi_velocity_1e5_m_per_s": 5.23, "resistivity_times_mean_free_path_1e-16_ohm_m2": 23.0, "lowest_plasma_frequency_eV": 2.53, "highest_plasma_frequency_eV": 4.43, "resistivity_times_mean_free_path_along_best_axis_1e-16_ohm_m2": 16.9, "resistivity_times_mean_free_path_along_worst_axis_1e-16_ohm_m2": 34.7}, "structure": {"origin_choice": 2, "cell": {"a": 7.034, "b": 8.782, "c": 7.389}, "sites": [["Sr", "4e", 0.25, 0.0126, 0.2468], ["Au", "4e", 0.25, 0.5057, 0.7344], ["Au", "4f", 0.0553, 0.25, 0.9076], ["Au", "4f", 0.5561, 0.25, 0.4638], ["Si", "2a", 0.25, 0.25, 0.5981], ["As", "2b", 0.25, 0.75, 0.9242]], "relaxed_in": "r²SCAN", "starting_structure": "a calculated one from the Alexandria database"}, "ground_state": {"method": "r²SCAN", "program": "dft", "energy_above_hull_meV_per_atom": 77, "magnetic_order": "none"}, "notes_on_the_results": {"notes": ["The plasma frequency is 4.43 eV along a, 3.34 along c and 2.53 along b, with a root mean square of 3.52. On their own k-mesh, these sums have 0.40 states per eV and atom at the Fermi level.", "The resistivity times λ is 16.9 × 10⁻¹⁶ Ω m² along a, 23.6 along c and 34.7 along b, with a harmonic mean of 23.0."]}, "run_times": {"this_property": ["r²SCAN single point with band energies, 7 runs (20 atoms, 96 k-points): from 11 s (bands at 39 k-points) to 2.4 min (bands at 320 k-points) on 16 vCPUs, summing to 8.2 min.", "BoltzTraP2, band interpolation and Boltzmann transport, 4 runs (20 atoms, 8 bands): from 4 s (576 irreducible k-points) to 6 s (220 irreducible k-points) on 4 vCPUs (AMD EPYC), summing to 21 s.", "Together these used 2.2 vCPU-hours."]}}